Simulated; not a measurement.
{"formula": "Sr2Mg3InSn4", "space_group": "P-4m2", "property": "optical response and colour of a metal", "method": {"name": "r²SCAN", "program": "dft", "known_error": "In our tests on 21 metals, its reflectance near 633 nm missed the measured one by 4 percentage points in the median, but by 19 to 28 in copper, TiN and AuAl₂, and in an earlier test by 38 in VN."}, "notes": ["The spectrum is that of independent particles, without local fields or spin–orbit coupling. The free electrons' damping isn't calculated, but taken as 0.1 eV. The transitions between bands are smeared by 0.1 eV, and their lifetimes, which would smooth peaks and dips, are left out.", "A reflectance is a flat surface's at normal incidence, and the colour is that of its mirror reflection in daylight. They and ε are means over polarisations. The film is free-standing and has that mean ε, and the sunlight is AM1.5G. The sphere is far smaller than the wavelength, and a value for a range is a mean over photon energy.", "The lowest plasmon is taken as the first energy at which ε₁ rises through zero with an ε₂ under 2, or under 5 if that zero is sharp. The strongest peak of energy loss can lie far higher. Over 8 eV ε₁ often grazes zero, so the plasmon can be many eV wide, and another zero could have counted. Its energy hasn't been tested against measurement."], "structure": {"cell": {"a": 4.906, "c": 11.874}, "sites": [["Sr", "2g", 0, 0.5, 0.2651], ["Mg", "1a", 0, 0, 0], ["Mg", "2g", 0, 0.5, 0.627], ["In", "1b", 0.5, 0.5, 0], ["Sn", "1c", 0.5, 0.5, 0.5], ["Sn", "1d", 0, 0, 0.5], ["Sn", "2g", 0, 0.5, 0.8602]], "relaxed_in": "r²SCAN", "starting_structure": "a calculated one from the Alexandria database"}, "values": {"unscreened_plasma_energy_of_free_electrons_eV": 4.36, "least_unscreened_plasma_energy_over_polarisations_eV": 0.47, "polarisation_of_plasmon_and_onset": "across c", "lowest_plasmon_eV": 11.55, "interband_onset_eV": null, "reflectance_percent": {"450 nm": 63, "550 nm": 52, "633 nm": 53, "650 nm": 52}, "permittivity_at_633_nm": {"ε1": 10, "ε2": 24}, "interband_ε2": {"0.5 eV": 15, "0.75 eV": 8.4, "1 eV": 9.2, "1.25 eV": 8.8, "1.5 eV": 12, "2 eV": 24, "3 eV": 19, "5 eV": 4.3}, "colour_CIELAB": {"L*": 78, "a*": 2, "b*": -8, "C*": 8}, "sunlight_absorbed_by_an_opaque_piece_percent": 44, "daylight_through_a_10_nm_film_percent": 18, "width_of_hyperbolic_range_eV": 0.78, "absorption_of_a_small_sphere_in_water_um2_per_um3": {"400 to 700 nm": 10, "700 to 1350 nm": 6.4}, "mean_interband_ε2_from_800_to_2500_nm": 9.6}, "ground_state": {"method": "r²SCAN", "program": "dft", "energy_above_hull_meV_per_atom": 46, "magnetic_order": "none"}, "notes_on_the_results": {"notes": ["The free electrons' plasma energy is 4.36 eV (5.3 across c and 0.5 along c). The plasmon is given for light polarised across c, where the crystal conducts best. That polarisation's ε₁ first rises through zero at 1.34 eV, but with an ε₂ of 9.3 that is too damped to count as a plasmon. The lowest zero that is sharp, or has little loss, is the plasmon at 11.55 eV.", "Up to 8 eV, the mean ε₂ of the transitions between bands has a local peak of 28 at 2.6 eV. For light polarised across c, the ε₂ of the transitions between bands is already over 1 at 0.3 eV, the lowest energy that is looked at, so no onset is given. A clear window, in which it stays under 1 just above the plasmon, is looked for only where the plasmon lies under 5 eV.", "At 633 nm, depending on the polarisation, it reflects 52% across c and 55% along c, a contrast of 3 points.", "Between 0.5 and 5 eV, a small sphere of it in water absorbs with its most prominent peak at 1.29 eV, where its cross-section for each volume is 10 μm² per μm³ and ε is −2.4 + 9.3i for the polarisation that absorbs most. By 5 eV that cross-section has risen further, to 109. The sphere's plasmon needs ε₁ near −3.5 and a small ε₂.", "From 0.3 eV, the lowest energy that is looked at, to 1.08 eV the crystal is hyperbolic: ε₁ is negative for one polarisation and positive for another, and in both larger in size than ε₂. The loss matters least at 0.60 eV, where ε is −73 + 27i across c and 24 + 2.2i along c. Its upper end is set by the negative ε₁, and just beyond it ε is −11 + 11i across c."]}, "run_times": {"this_property": ["r²SCAN single point with independent-particle optics (10 atoms, 200 k-points, 150 bands, k·p interpolation between the k-points): 2.1 min on 4 vCPUs (AMD EPYC)."]}}